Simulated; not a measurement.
{"formula": "YCoAl2", "space_group": "Cmcm", "property": "plasma frequency and Fermi velocity", "method": {"name": "r²SCAN", "program": "The DFT code and BoltzTraP2 26.3.1", "known_error": "In our tests on 28 metals, its plasma frequencies missed the measured ones by 13% in the median and were mostly too high, most of all in the magnets Fe and FeSn, at 1.7 and 2.6 times the measured."}, "notes": ["BoltzTraP2 interpolated the bands from 630 irreducible k-points. The sums over the Fermi surface are at 300 K, without spin–orbit coupling. The plasma frequency is Drude's, unscreened. All electrons are taken to have one mean free path λ, which isn't calculated. Correlations that make electrons heavier are left out.", "The remaining notes are on the crystal's structure and ground state.", "r²SCAN puts the magnetic metals Cr, Fe and Co too low in energy beside many of their compounds, so one that has been made can seem unstable, most of all where that element is among its competing phases."], "structure": {"cell": {"a": 4.004, "b": 10.134, "c": 6.959}, "sites": [["Y", "4c", 0, 0.0581, 0.25], ["Co", "4c", 0, 0.7843, 0.25], ["Al", "8f", 0, 0.3352, 0.0568]], "relaxed_in": "r²SCAN", "starting_structure": "a calculated one from the Materials Project"}, "values": {"plasma_frequency_eV": 3.62, "rms_fermi_velocity_1e5_m_per_s": 3.46, "resistivity_times_mean_free_path_1e-16_ohm_m2": 13.7, "lowest_plasma_frequency_eV": 2.94, "highest_plasma_frequency_eV": 4.21, "resistivity_times_mean_free_path_along_best_axis_1e-16_ohm_m2": 10.6, "resistivity_times_mean_free_path_along_worst_axis_1e-16_ohm_m2": 19.4}, "ground_state": {"method": "r²SCAN", "program": "dft", "energy_above_hull_meV_per_atom": 15, "magnetic_order": "none"}, "notes_on_the_results": {"notes": ["The plasma frequency is 4.21 eV along a, 3.61 along c and 2.94 along b, with a root mean square of 3.62.", "The resistivity times λ is 10.6 × 10⁻¹⁶ Ω m² along a, 13.8 along c and 19.4 along b, with a harmonic mean of 13.7."]}, "run_times": {"this_property": ["r²SCAN single point with band energies, 5 runs (8 atoms, 320 k-points): from 9 s (bands at 102 k-points) to 21 s (bands at 320 k-points) on 4 vCPUs, summing to 80 s.", "BoltzTraP2, band interpolation and Boltzmann transport, 3 runs (8 atoms, 5 bands): from 4 s (102 irreducible k-points) to 5 s (630 irreducible k-points) on 4 vCPUs (Intel Xeon), summing to 13 s.", "Together these used 6.2 vCPU-minutes."]}}